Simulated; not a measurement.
{"fragment": "CH3CH2CH2CH3", "formula": "C4H10", "face": "RhAl(110)", "about": "Part of a network of reactions for the thermal atomic layer deposition of RhAl on itself. The slab was cut from the crystal at rev-vdW-DF2's lattice (a = 2.990 Å), and is 6.4 Å thick, with its lowest 50% of atoms held and Al and Rh outermost. In rev-vdW-DF2 it had the lowest surface energy of 8 endings of 5 low-index faces that aren't polar, each in its smallest cell, at chemical potentials midway between those of the film's equilibria with its two neighbouring solids. In rev-vdW-DF2's tests of this slab with Cl, CO and an adatom, a finer k-mesh than the energies' moved an energy of adsorption by up to 0.04 eV (2.3%), a wider cell (where the site was the same) by 0.009 eV (0.5%), and more held layers by 0.06 eV (3.7%), where the percentages are of those energies' mean size.", "method": "Plane-wave PAW DFT. rev-vdW-DF2 made the structures and vibrations, from starts that learned potentials proposed, and r²SCAN+rVV10, optB88-vdW and RPBE are single points on those structures. optB88-vdW is close kin to rev-vdW-DF2, so their agreement shows little, and RPBE has no dispersion, so it binds large fragments too weakly. A star marks what is adsorbed. Each fragment is alone in its cell on a clean face, where a film that grows is crowded and rough. Energies are electronic, with no zero-point energy unless they say so. The slab is Al32Rh32, with its lowest 32 atoms held, in a cell of 1.01 nm² by 25 Å, with a dipole correction. Its k-mesh is 2×2 shifted for structures and 3×3 for energies, which are extrapolated from a Gaussian smearing of 0.2 eV. Each energy had a search for lower electronic states. rev-vdW-DF2's also tested for a magnet, and the other methods have spin only where it found one. Free molecules and solids were relaxed in rev-vdW-DF2 too, in cells and meshes of their own, and each method has one cutoff for them and the slab. Atoms count as bonded within 1.22 times the sum of their covalent radii plus 0.1 Å, and hollows of different stacking aren't told apart. Wavenumbers are with the slab held still, so by the reduced mass the stretch of a bond to one of its atoms is too low, by up to about half where that atom is much the lighter.", "search": "The learned potential PET-MAD relaxed 112 starts, which were made by docking it at random sites. It then tried 64 changes to the lowest. Another learned potential relaxed 144 more starts. DFT relaxed 5 of the proposed structures.", "known_errors": ["Against 9 binding energies of H, O and small molecules on Ru, Rh and Ir, derived from measurements, the mean absolute error was 0.33 eV (29% of the mean size) in rev-vdW-DF2, 0.49 (43%) in r²SCAN+rVV10, 0.33 (29%) in optB88-vdW and 0.29 (25%) in RPBE. In rev-vdW-DF2, all of them were too strong. RPBE's error is mostly that of NH₃ and two alkanes, which it binds too weakly or not at all. In rev-vdW-DF2, 7 differences between them of over 0.2 eV (0.61 on average) were 25% off, and 100% had the right sign. So rev-vdW-DF2 missed our pass mark (0.2 eV and 25%, with differences under 50% off and 85% right in sign). Trends between faces are barely tested. No measured case had a halogen, a precursor or a large ligand, or was on Mo or a compound.", "A random 75 early fragments were searched again, about three times as hard and from another seed. In rev-vdW-DF2 that found a state over 0.1 eV lower (3% of a mean formation energy) in 6 of them, by at most 0.8 eV. The larger ones among them had had about 50 to 65 starts on PET-MAD, where later ones have 112."], "adsorption_energy_eV": {"reaction": "CH3CH2CH2CH3(g) → CH3CH2CH2CH3*", "rev-vdW-DF2": -0.49, "r²SCAN+rVV10": -0.6, "optB88-vdW": -0.55, "RPBE": 0.29, "range": "0.89 eV, 184% of their mean size (0.11 eV without RPBE)", "signs": "differ, but only by RPBE's"}, "formation_energy_eV": {"reaction": "4 CH4(g) → CH3CH2CH2CH3* + 3 H2(g)", "rev-vdW-DF2": 1.46, "r²SCAN+rVV10": 1.61, "optB88-vdW": 1.41, "RPBE": 2.67, "range": "1.26 eV, 70% of their mean size (0.20 eV without RPBE)", "signs": "agree"}, "desorption": {"about": "Whole, by detailed balance with an ideal gas, assuming that every collision sticks with no barrier, on 15 sites a nm². It may react sooner. The adsorbate's atoms vibrate harmonically on a rigid slab, with imaginary modes and those under 50 cm⁻¹ raised to that, which understates the entropy of what is loosely bound.", "°C": [200, 300, 400], "rev-vdW-DF2_zero_point_change_on_adsorbing_eV": -0.04, "free_energy_of_adsorption_at_10_Pa_eV": {"rev-vdW-DF2": [0.63, 0.86, 1.09], "r²SCAN+rVV10": [0.52, 0.75, 0.98], "optB88-vdW": [0.57, 0.8, 1.03]}, "log10_rate_constant_per_s": {"rev-vdW-DF2": [10.7, 11.6, 12.1], "r²SCAN+rVV10": [9.5, 10.6, 11.3], "optB88-vdW": [10.1, 11.0, 11.7], "range": [1.2, 1.0, 0.8]}, "unbound_at_this_structure_or_too_weakly_bound_for_a_rate_in": ["RPBE"]}, "in_rev-vdW-DF2": {"bonded": "no bond to the slab", "bonds_to_the_slab_Å": "none, and the nearest contact is 2.11 Å", "own_bonds_Å": {"C1–C5": 1.52, "C5–C8": 1.52, "C8–C11": 1.52}, "bader_charge_e": -0.0, "bader_charges_e": {"C1": 0.02, "C5": 0.04, "C8": 0.05, "C11": 0.01}, "work_function_eV": {"clean": 5.05, "with_it": 4.47}, "largest_move_of_a_slab_atom_Å": 0.06, "wavenumbers_cm-1": "24 39 48 83 100 140 169 242 268 277 423 694 770 822 913 946 1003 1048 1124 1145 1191 1249 1269 1325 1332 1346 1359 1381 1420 1430 1438 1443 2518 2676 2898 2923 2928 2940 2963 2986 2999 3013", "poses_and_their_eV_above_it_on_the_structures_mesh": [["no bond to the slab", 0.0], ["no bond to the slab", 0.07]], "structure_Å": "C1 0.00 0.00 3.52; H2 0.12 1.01 3.11; H3 0.86 -0.60 3.18; H4 0.05 0.07 4.62; C5 -1.31 -0.63 3.09; H6 -1.36 -0.63 1.95; H7 -2.17 -0.01 3.40; C8 -1.50 -2.07 3.56; H9 -0.67 -2.69 3.16; H10 -1.39 -2.09 4.66; C11 -2.84 -2.68 3.17; H12 -3.68 -2.09 3.55; H13 -2.94 -3.71 3.53; H14 -2.94 -2.72 2.06"}, "run_times": ["a search for a fragment's poses with the learned potential PET-MAD (78 atoms): 375 s on 16 vCPUs (AMD EPYC).", "relaxations with a learned potential, and not DFT (78 atoms): 16 s on one shared H100.", "rev-vdW-DF2 relaxation of a slab, 6 runs (64 to 78 atoms): 21 to 806 s each on 16 vCPUs (AMD EPYC, Intel Xeon).", "rev-vdW-DF2 single point on a slab, with a search for lower electronic states, 3 runs (64 to 78 atoms): 12 to 692 s each on 16 vCPUs (AMD EPYC, Intel Xeon).", "r²SCAN+rVV10 single point on a slab, with a search for lower electronic states, 2 runs (64 to 78 atoms): 72 to 673 s each on 16 vCPUs (AMD EPYC, Intel Xeon).", "optB88-vdW single point on a slab, with a search for lower electronic states, 2 runs (64 to 78 atoms): 21 to 50 s each on 16 vCPUs (AMD EPYC, Intel Xeon).", "RPBE single point on a slab, with a search for lower electronic states, 2 runs (64 to 78 atoms): 18 to 88 s each on 16 vCPUs (AMD EPYC, Intel Xeon).", "rev-vdW-DF2 force constants of an adsorbate by finite differences in the DFT code, 3 runs (78 atoms): 216 to 1,096 s each on 16 vCPUs (AMD EPYC, Intel Xeon)."]}